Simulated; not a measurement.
{"formula": "PtC10N2H8Cl4", "space_group": "P-1", "property": "band gap", "method": {"name": "HSE06, without phonons or spin–orbit coupling, but for the values that name the coupling", "program": "dft", "known_error": ""}, "notes": ["If this gap lies between the filled and the empty d levels of Pt, excitations within that shell can absorb light far below it.", "The change that spin–orbit coupling makes to the gap is from HSE06 made self-consistent with it.", "Coordinates of k are in the reciprocal axes of the conventional cell."], "structure": {"cell": {"a": 5.481, "b": 7.067, "c": 8.561, "alpha": 70.69, "beta": 80.04, "gamma": 86.75}, "sites": [["N", "2i", 0.2554, 0.8768, 0.8645], ["H", "2i", 0.0518, 0.9521, 0.67], ["H", "2i", 0.2107, 0.3774, 0.1119], ["H", "2i", 0.283, 0.3884, 0.3902], ["H", "2i", 0.4797, 0.7885, 0.0476], ["Pt", "1a", 0, 0, 0], ["C", "2i", 0.2157, 0.8759, 0.7144], ["C", "2i", 0.3712, 0.306, 0.1652], ["C", "2i", 0.3765, 0.7784, 0.6228], ["C", "2i", 0.4108, 0.3129, 0.3189], ["C", "2i", 0.458, 0.787, 0.9248], ["Cl", "2i", 0.0807, 0.3128, 0.8025], ["Cl", "2i", 0.2974, 0.7676, 0.4397]], "relaxed_in": "r²SCAN+rVV10", "starting_structure": "a measured one from the Crystallography Open Database"}, "values": {"band_gap_eV": 3.5, "gap_type": "indirect", "valence_top_at": "zone-boundary point k = (0, 0.5, 0.5)", "conduction_bottom_at": "zone-boundary point k = (0, 0.5, 0)", "least_direct_gap_eV": 3.56, "least_direct_gap_at": "zone-boundary point k = (0, 0.5, 0)", "band_gap_with_spin_orbit_eV": 3.31, "gap_type_with_spin_orbit": "indirect, but nearly direct", "least_direct_gap_with_spin_orbit_eV": 3.34}, "ground_state": {"method": "r²SCAN+rVV10", "program": "dft", "energy_above_hull_meV_per_atom": 278, "band_gap_eV": 2.46, "band_gap_with_spin_orbit_eV": 2.29, "magnetic_order": "none"}, "run_times": {"this_property": ["HSE06 single point with band energies, 2 runs (25 atoms): 11 s (18 k-points, bands at 2 k-points) and 26 s (40 k-points, bands at 6 k-points) on 16 vCPUs (AMD EPYC).", "HSE06+SOC single point with band energies (25 atoms, 18 k-points, bands at 2 k-points): 77 s on 16 vCPUs (AMD EPYC).", "Together these used 30 vCPU-minutes."]}}